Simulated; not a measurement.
{"series": "Ions by the loss of NO from Fe(CO)ₙ(NO)2, in the gas", "what_changes": "the number of CO ligands, n", "about": "These values are gathered from the members' own records, and the series may have further members that aren't given here. A pair of members is compared in the methods that have both. The methods disagree on it if two put it in opposite orders, each by more than any stated margin, and it's otherwise too close to tell if one is within that margin. Signs are counted likewise. A percentage is null where the mean size is within the margin. Agreement between methods doesn't show that they're right.", "quantities": [{"quantity": "the threshold at 0 K of dissociative attachment, with the electron on what is lost, in eV", "methods_and_checks": ["A threshold is the least energy that an electron has to bring for the parts at rest, with no barrier or resonance calculated, and a negative one means that the step gives out energy. Single points in PySCF, in a triple-zeta basis with diffuse functions (quadruple zeta for CCSD(T)), on ωB97X-D3(BJ) structures, with a shared spin–orbit shift and, unless the value is vertical, zero-point energy. A member may never have been made. Each ion has the lowest form that any start reached. Other isomers weren't searched for, and may lie lower. Thresholds of attachment aren't checked against measurements."], "members": [{"member": "e⁻ + Fe(NO)2 → Fe(NO) + NO⁻", "note": "The methods disagree on the spin of Fe(NO): the doublet is lower in ωB97M-V, by up to 0.10 eV. The relaxed Fe(NO) is taken as the quartet in every method. In ωB97M-V, Fe(NO)2 is a mixture of spins (⟨S²⟩ is 3.01, against 0.00 for a pure singlet), and no energy is corrected for that. Its own record has more doubts.", "ωB97M-V": 2.27, "PBE0-D3(BJ)": 2.25, "r²SCAN-D4": 2.52, "B2GP-PLYP-D3(BJ)": 2.09, "CCSD(T)": 2.23}, {"member": "e⁻ + Fe(CO)(NO)2 → Fe(CO)(NO) + NO⁻", "note": "In ωB97M-V, Fe(CO)(NO)2 is a mixture of spins (⟨S²⟩ is 2.51, against 0.00 for a pure singlet), and no energy is corrected for that. In ωB97M-V, Fe(CO)(NO) is a mixture of spins (⟨S²⟩ is 2.26, against 0.75 for a pure doublet), and no energy is corrected for that.", "ωB97M-V": 1.72, "PBE0-D3(BJ)": 1.88, "r²SCAN-D4": 2.26, "B2GP-PLYP-D3(BJ)": 1.76, "CCSD(T)": 1.98}, {"member": "e⁻ + Fe(CO)2(NO)2 → Fe(CO)2(NO) + NO⁻", "note": "In ωB97M-V, Fe(CO)2(NO)2 is a mixture of spins (⟨S²⟩ is 1.84, against 0.00 for a pure singlet), and no energy is corrected for that. In ωB97M-V, Fe(CO)2(NO) is a mixture of spins (⟨S²⟩ is 1.94, against 0.75 for a pure doublet), and no energy is corrected for that.", "ωB97M-V": 1.46, "PBE0-D3(BJ)": 1.65, "r²SCAN-D4": 2.26, "B2GP-PLYP-D3(BJ)": 1.35}], "agreement": {"margin": 0.05, "all methods": {"on_each_member's_sign": {"agree": 3, "disagree": 0}, "on_each_pair's_order": {"agree": 2, "disagree": 0, "too_close_to_tell": 1}}, "PBE0-D3(BJ) against ωB97M-V": {"on_each_member's_sign": {"agree": 3, "disagree": 0}, "on_each_pair's_order": {"agree": 3, "disagree": 0}, "mean_difference": 0.11, "mean_absolute_difference_as_percent_of_the_mean_size": 6.8, "mean_absolute_difference_in_changes_between_members_as_percent_of_their_mean_size": 25.9}, "r²SCAN-D4 against ωB97M-V": {"on_each_member's_sign": {"agree": 3, "disagree": 0}, "on_each_pair's_order": {"agree": 2, "disagree": 0, "too_close_to_tell": 1}, "mean_difference": 0.53, "mean_absolute_difference_as_percent_of_the_mean_size": 29.2, "mean_absolute_difference_in_changes_between_members_as_percent_of_their_mean_size": 67.9}, "B2GP-PLYP-D3(BJ) against ωB97M-V": {"on_each_member's_sign": {"agree": 3, "disagree": 0}, "on_each_pair's_order": {"agree": 3, "disagree": 0}, "mean_difference": -0.0833, "mean_absolute_difference_as_percent_of_the_mean_size": 6.1, "mean_absolute_difference_in_changes_between_members_as_percent_of_their_mean_size": 27.2}, "CCSD(T) against ωB97M-V": {"on_each_member's_sign": {"agree": 2, "disagree": 0}, "on_each_pair's_order": {"agree": 1, "disagree": 0}, "mean_difference": 0.11, "mean_absolute_difference_as_percent_of_the_mean_size": 7.5, "mean_absolute_difference_in_changes_between_members_as_percent_of_their_mean_size": 54.5}}}, {"quantity": "the threshold at 0 K of dissociative ionisation, in eV", "methods_and_checks": ["A threshold is the least energy that an electron has to bring for the parts at rest, with no barrier or resonance calculated, and a negative one means that the step gives out energy. Single points in PySCF, in a triple-zeta basis with diffuse functions (quadruple zeta for CCSD(T)), on ωB97X-D3(BJ) structures, with a shared spin–orbit shift and, unless the value is vertical, zero-point energy. A member may never have been made. Each ion has the lowest form that any start reached. Other isomers weren't searched for, and may lie lower. The check that follows covers only the members that are marked as within it. On 16 measured thresholds of dissociative ionisation (of halomethanes, three hydrides and three carbonyls), ωB97M-V is off by a mean of 0.25 eV (2.1%), which passes the limit of 3% that was set beforehand, as do its trends."], "members": [{"member": "e⁻ + Fe(NO)2 → Fe(NO)⁺ + NO + 2 e⁻", "note": "In ωB97M-V, Fe(NO)2 is a mixture of spins (⟨S²⟩ is 3.01, against 0.00 for a pure singlet), and no energy is corrected for that. In ωB97M-V, Fe(NO)⁺ is a mixture of spins (⟨S²⟩ is 2.98, against 2.00 for a pure triplet), and no energy is corrected for that.", "ωB97M-V": 9.45, "PBE0-D3(BJ)": 9.69, "r²SCAN-D4": 9.99, "B2GP-PLYP-D3(BJ)": 9.42, "CCSD(T)": 9.28}, {"member": "e⁻ + Fe(CO)(NO)2 → Fe(CO)(NO)⁺ + NO + 2 e⁻", "note": "The methods disagree on the spin of Fe(CO)(NO)⁺: the quintet is lower in B2GP-PLYP-D3(BJ), by up to 0.29 eV. The relaxed Fe(CO)(NO)⁺ is taken as the triplet in every method. In ωB97M-V, Fe(CO)(NO)2 is a mixture of spins (⟨S²⟩ is 2.51, against 0.00 for a pure singlet), and no energy is corrected for that. Its own record has more doubts.", "ωB97M-V": 8.94, "PBE0-D3(BJ)": 9.35, "r²SCAN-D4": 10.12, "B2GP-PLYP-D3(BJ)": 8.92, "CCSD(T)": 9.18}, {"member": "e⁻ + Fe(CO)2(NO)2 → Fe(CO)2(NO)⁺ + NO + 2 e⁻", "note": "In ωB97M-V, Fe(CO)2(NO)2 is a mixture of spins (⟨S²⟩ is 1.84, against 0.00 for a pure singlet), and no energy is corrected for that. In ωB97M-V, Fe(CO)2(NO)⁺ is a mixture of spins (⟨S²⟩ is 2.94, against 2.00 for a pure triplet), and no energy is corrected for that.", "ωB97M-V": 8.66, "PBE0-D3(BJ)": 9.13, "r²SCAN-D4": 10.25, "B2GP-PLYP-D3(BJ)": 8.6}], "agreement": {"margin": 0.05, "all methods": {"on_each_member's_sign": {"agree": 3, "disagree": 0}, "on_each_pair's_order": {"agree": 0, "disagree": 3}}, "PBE0-D3(BJ) against ωB97M-V": {"on_each_member's_sign": {"agree": 3, "disagree": 0}, "on_each_pair's_order": {"agree": 3, "disagree": 0}, "mean_difference": 0.373, "mean_absolute_difference_as_percent_of_the_mean_size": 4.1, "mean_absolute_difference_in_changes_between_members_as_percent_of_their_mean_size": 29.1}, "r²SCAN-D4 against ωB97M-V": {"on_each_member's_sign": {"agree": 3, "disagree": 0}, "on_each_pair's_order": {"agree": 0, "disagree": 3}, "mean_difference": 1.1, "mean_absolute_difference_as_percent_of_the_mean_size": 12.2, "mean_absolute_difference_in_changes_between_members_as_percent_of_their_mean_size": 132.9}, "B2GP-PLYP-D3(BJ) against ωB97M-V": {"on_each_member's_sign": {"agree": 3, "disagree": 0}, "on_each_pair's_order": {"agree": 3, "disagree": 0}, "mean_difference": -0.0367, "mean_absolute_difference_as_percent_of_the_mean_size": 0.4, "mean_absolute_difference_in_changes_between_members_as_percent_of_their_mean_size": 5.1}, "CCSD(T) against ωB97M-V": {"on_each_member's_sign": {"agree": 2, "disagree": 0}, "on_each_pair's_order": {"agree": 1, "disagree": 0}, "mean_difference": 0.035, "mean_absolute_difference_as_percent_of_the_mean_size": 2.2, "mean_absolute_difference_in_changes_between_members_as_percent_of_their_mean_size": 80.4}}}, {"quantity": "the threshold at 0 K of dissociative attachment, with the electron on what remains, in eV", "methods_and_checks": ["A threshold is the least energy that an electron has to bring for the parts at rest, with no barrier or resonance calculated, and a negative one means that the step gives out energy. Single points in PySCF, in a triple-zeta basis with diffuse functions (quadruple zeta for CCSD(T)), on ωB97X-D3(BJ) structures, with a shared spin–orbit shift and, unless the value is vertical, zero-point energy. A member may never have been made. Each ion has the lowest form that any start reached. Other isomers weren't searched for, and may lie lower. Thresholds of attachment aren't checked against measurements."], "members": [{"member": "e⁻ + Fe(NO)2 → Fe(NO)⁻ + NO", "note": "In ωB97M-V, Fe(NO)2 is a mixture of spins (⟨S²⟩ is 3.01, against 0.00 for a pure singlet), and no energy is corrected for that. In ωB97M-V, Fe(NO)⁻ is a mixture of spins (⟨S²⟩ is 3.65, against 2.00 for a pure triplet), and no energy is corrected for that.", "ωB97M-V": 0.94, "PBE0-D3(BJ)": 1.22, "r²SCAN-D4": 1.53, "B2GP-PLYP-D3(BJ)": 0.83, "CCSD(T)": 0.79}, {"member": "e⁻ + Fe(CO)(NO)2 → Fe(CO)(NO)⁻ + NO", "note": "In ωB97M-V, Fe(CO)(NO)2 is a mixture of spins (⟨S²⟩ is 2.51, against 0.00 for a pure singlet), and no energy is corrected for that. In ωB97M-V, Fe(CO)(NO)⁻ is a mixture of spins (⟨S²⟩ is 2.52, against 0.00 for a pure singlet), and no energy is corrected for that.", "ωB97M-V": 0.6, "PBE0-D3(BJ)": 0.85, "r²SCAN-D4": 1.5, "B2GP-PLYP-D3(BJ)": 0.27, "CCSD(T)": 0.66}, {"member": "e⁻ + Fe(CO)2(NO)2 → Fe(CO)2(NO)⁻ + NO", "note": "The methods disagree on the spin of Fe(CO)2(NO)⁻: the triplet is lower in r²SCAN-D4, by up to 0.06 eV. The relaxed Fe(CO)2(NO)⁻ is taken as the singlet in every method. In ωB97M-V, Fe(CO)2(NO)2 is a mixture of spins (⟨S²⟩ is 1.84, against 0.00 for a pure singlet), and no energy is corrected for that. Its own record has more doubts.", "ωB97M-V": -0.09, "PBE0-D3(BJ)": 0.01, "r²SCAN-D4": 0.54, "B2GP-PLYP-D3(BJ)": -0.49}], "agreement": {"margin": 0.05, "all methods": {"on_each_member's_sign": {"agree": 2, "disagree": 1}, "on_each_pair's_order": {"agree": 2, "disagree": 0, "too_close_to_tell": 1}}, "PBE0-D3(BJ) against ωB97M-V": {"on_each_member's_sign": {"agree": 2, "disagree": 0, "too_close_to_tell": 1}, "on_each_pair's_order": {"agree": 3, "disagree": 0}, "mean_difference": 0.21, "mean_absolute_difference_as_percent_of_the_mean_size": 38.7, "mean_absolute_difference_in_changes_between_members_as_percent_of_their_mean_size": 17.5}, "r²SCAN-D4 against ωB97M-V": {"on_each_member's_sign": {"agree": 2, "disagree": 1}, "on_each_pair's_order": {"agree": 2, "disagree": 0, "too_close_to_tell": 1}, "mean_difference": 0.707, "mean_absolute_difference_as_percent_of_the_mean_size": 130.1, "mean_absolute_difference_in_changes_between_members_as_percent_of_their_mean_size": 30.1}, "B2GP-PLYP-D3(BJ) against ωB97M-V": {"on_each_member's_sign": {"agree": 3, "disagree": 0}, "on_each_pair's_order": {"agree": 3, "disagree": 0}, "mean_difference": -0.28, "mean_absolute_difference_as_percent_of_the_mean_size": 51.5, "mean_absolute_difference_in_changes_between_members_as_percent_of_their_mean_size": 28.2}, "CCSD(T) against ωB97M-V": {"on_each_member's_sign": {"agree": 2, "disagree": 0}, "on_each_pair's_order": {"agree": 1, "disagree": 0}, "mean_difference": -0.045, "mean_absolute_difference_as_percent_of_the_mean_size": 13.6, "mean_absolute_difference_in_changes_between_members_as_percent_of_their_mean_size": 61.8}}}]}